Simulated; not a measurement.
{"formula": "Ho5CoSb2", "space_group": "Pnma", "property": "a calculation that gave no result", "of": {"calculation": "a calculation of field gradients", "settings": {"element": "Sb", "spin_orbit": false}}, "method": {"name": "a calculation of field gradients, for the crystal as relaxed in r²SCAN+rVV10", "program": "our DFT code"}, "notes": ["The remaining notes are on the crystal's structure and ground state.", "Ho is calculated as trivalent, with its 4f electrons held in the core, so their moment and levels are left out. Its PAW file is pslibrary's, regenerated with an added f projector that was set by agreement with VASP.", "r²SCAN+rVV10 can give a metal moments that are too large, or that the real one lacks, and can choose the wrong order."], "caution": "The crystal's structure or ground state is in some doubt; see the notes after the results.", "structure": {"cell": {"a": 12.01, "b": 8.67, "c": 7.78}, "sites": [["Ho", "4c", 0.002, 0.25, 0.0484], ["Ho", "4c", 0.1935, 0.25, 0.6244], ["Ho", "4c", 0.2965, 0.25, 0.1555], ["Ho", "8d", 0.065, 0.5358, 0.3224], ["Co", "4c", 0.01, 0.25, 0.4345], ["Sb", "8d", 0.1726, 0.0078, 0.9306]], "relaxed_in": "r²SCAN+rVV10", "starting_structure": "a calculated one from the Materials Project"}, "ground_state": {"method": "r²SCAN+rVV10", "program": "our DFT code", "energy_above_hull_meV_per_atom": 0, "magnetic_order_without_4f_moments": "ferromagnetic", "kind_of_order_is_decided_in_this_method": false}, "notes_on_the_results": {"notes": ["The electrons settled in another state when they were calculated again.", "The remaining notes are on the crystal's structure and ground state.", "The magnetic order is undecided, since the lowest states are too close to rank with confidence."]}, "run_times": {"this_calculation": ["Our DFT code, r²SCAN+rVV10 single point with electric field gradients, 2 runs (32 atoms, 120 k-points, spin-polarised): 7.2 to 8.2 min each on 16 vCPUs (AMD EPYC)."]}}